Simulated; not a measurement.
{"step": "Ni(CH2CHCH2)(Cp)* → Ni(CH2CHCH2)* + (Cp)*", "covered_by": "Si*, 18 in the cell, or 15.6 a nm²", "abbreviations": {"Cp": "cyclopentadienyl, C5H5"}, "face": "NiSi₂(111)", "about": "Part of a network of reactions for the thermal atomic layer deposition of NiSi2 on itself. The slab was cut from the crystal at rev-vdW-DF2's lattice (a = 5.437 Å), and is 10.9 Å thick, with its lowest 50% of atoms held and Si outermost. In rev-vdW-DF2 it had the lowest surface energy of 18 endings of 9 low-index faces that aren't polar, each in its smallest cell, at chemical potentials midway between those of the film's equilibria with its two neighbouring solids. In rev-vdW-DF2's tests of this slab with Cl, CO and an adatom, a finer k-mesh than the energies' moved an energy of adsorption by up to 0.02 eV (2.5%), a wider cell (where the site was the same) by 0.009 eV (1.1%), and more held layers by 0.01 eV (1.2%), where the percentages are of those energies' mean size.", "method": "Plane-wave PAW DFT in our DFT code. rev-vdW-DF2 made the structures and vibrations, from starts that learned potentials proposed, and r²SCAN+rVV10, optB88-vdW and RPBE are single points on those structures. optB88-vdW is close kin to rev-vdW-DF2, so their agreement shows little. RPBE has no dispersion, so it binds large fragments too weakly, to the slab and to each other. A star marks what is adsorbed. Energies are electronic, with no zero-point energy unless they say so. PET-MAD ran with D3 dispersion. The slab is Ni36Si72, with its lowest 54 atoms held, in a cell of 1.15 nm² by 32.5 Å, with a dipole correction. Its k-mesh is 2×2 shifted for structures and 3×3 shifted for energies, which are extrapolated from a Gaussian smearing of 0.2 eV. Each energy had a search for lower electronic states. rev-vdW-DF2's also tested for a magnet, and the other methods have spin only where it found one. In a bond or a structure the slab's atoms are marked (s) and the layer's (l), and z is from the slab's highest atom under the layer alone. Atoms count as bonded within 1.22 times the sum of their covalent radii plus 0.1 Å, and hollows of different stacking aren't told apart. Wavenumbers are with the slab held still, so by the reduced mass the stretch of a bond to one of its atoms is too low, by up to about half where that atom is much the lighter. The layer is held still too, so the stretch of a heavy atom's bond to one of its light atoms can be several times too low. The layer serves as the surface. Its atoms stay near their places in the lowest arrangement found in which all touch the slab, and none of the slab's moves by over about 1.8 Å. Each energy is taken against that layer alone. Whatever the equation names is added to the whole layer. Whether such a layer would form, or last at a process's temperature, isn't tested here. Each reactant and product is at its lowest found, in a cell of its own with the whole layer. But Ni(CH2CHCH2)(Cp)* was sought by landing the free molecule, so a lower form may lie behind a barrier. A path may pass through such a form, and the values still count from the given one.", "the_layer_alone_in_rev-vdW-DF2": {"copies_by_their_bonds": {"Si to 1 Ni and 3 Si": 9, "Si to 1 Si": 9}, "contacts_of_bonding_length_between_copies": {"Si–Si": 27}}, "search": "The learned potential PET-MAD began 64 scans, and refined the lowest. Another search began from a low pose of Ni(CH2CHCH2)(Cp)* that DFT had relaxed. DFT tried only the lowest few paths, and a lower one may exist. Moves between sites are taken to be faster than the step.", "known_errors": ["Against 15 barriers of small molecules on Ru, Rh, Ir and NiAl, derived from measurements (three are those of functionals that match molecular beams, one of them RPBE), the mean absolute error was 0.41 eV (46% of the mean size) in rev-vdW-DF2, 0.50 (55%) in r²SCAN+rVV10, 0.35 (39%) in optB88-vdW and 0.16 (18%) in RPBE. On average rev-vdW-DF2 put the 7 from the gas 0.56 eV (77%) too low, the 5 splittings on the surface 0.29 eV (31%) too low and the 3 recombinations 0.28 eV (22%) too high. In rev-vdW-DF2, 29 differences between them of over 0.2 eV (0.87 on average) were 58% off, and 86% had the right sign. So rev-vdW-DF2 missed our pass mark (0.2 eV and 25%, with differences under 50% off and 85% right in sign). RPBE met it. Trends between faces are barely tested. No measured case had a halogen, a precursor or a large ligand, or was on Mo or a silicide.", "In all 26 whole reactions that were checked against tabulated enthalpies (of metal halides, carbonyls and RuO₄), all four methods put the way from the gaseous precursor to the film too far uphill, by a mean 1.6 to 1.9 eV a molecule (47% to 57% of the mean size). Their spread doesn't show this error, and how it's shared among the steps is unknown.", "That check is of clean faces. Among spectators only two values were checked, water's binding among O on Ru and CO's barrier to burning among O on Rh (with 0.44 of a layer, against the measured 0.5), and the mean absolute error was 0.18 eV (20% of the mean size) in rev-vdW-DF2, 0.33 (37%) in r²SCAN+rVV10, 0.18 (21%) in optB88-vdW and 0.27 (30%) in RPBE. These are too few for a pass.", "A lower arrangement may exist. A fragment that is no step's reactant has seldom had such a start.", "Of 161 random states and tops on covered faces, a search twice as long from another seed found one lower by over 0.1 eV for 29 (18%), by 1.12 eV at most, and only a higher one for 25. It found one for 1 of the 2 that had none.", "In 14 random cases with no spin in the narrower cells, VASP's r²SCAN+rVV10 gave the saddles' heights over their two ends within 0.008 eV of this program's on average (1.0% of their mean size), and 0.04 eV at worst."], "outcome": "On the lowest proposed path DFT couldn't converge this step's saddle, so the barrier is only an estimate, which may be too high or too low. The top is no stationary point: DFT relaxed it with its reacting coordinates held where PET-MAD's path was highest, and with springs on any other bond within the adsorbate that was about to part. ", "top_above_the_reactants_eV": {"clean": {"rev-vdW-DF2": 0.43, "r²SCAN+rVV10": 0.59, "optB88-vdW": 0.4, "RPBE": 0.46}}, "top_above_the_free_molecule_eV": {"clean": {"rev-vdW-DF2": -1.28, "r²SCAN+rVV10": -1.35, "optB88-vdW": -1.44, "RPBE": 0.01}}, "in_rev-vdW-DF2": {"apart": {"Ni(CH2CHCH2)(Cp)*": "C to 1 Si", "(Cp)*": "C to 1 Si"}, "at_the_top": {"bonds_to_the_slab_Å": {"C7–Si(l)": [1.92]}, "own_bonds_Å": {"Ni1–C2": 1.94, "Ni1–C5": 1.99, "C2–C5": 1.42, "C5–C7": 1.51, "Ni1–C10": 2.08, "Ni1–C12": 2.09, "C10–C12": 1.42, "Ni1–C14": 2.12, "C12–C14": 1.44, "Ni1–C16": 2.13, "C14–C16": 1.42, "Ni1–C18": 2.1, "C10–C18": 1.43, "C16–C18": 1.43}, "bader_charge_e": -0.6, "bader_charges_e": {"Ni1": 0.57, "C2": -0.17, "C5": -0.12, "C7": -0.63, "C10": -0.11, "C12": -0.12, "C14": -0.12, "C16": -0.1, "C18": -0.11}, "work_function_eV": {"the_layer_alone": 4.77, "with_it": 4.19}, "moment_of_the_cell_μB": 0.98, "wavenumbers_cm-1": "22 25 33 39 59 88 121 145 180 282 302 324 371 468 504 547 572 582 687 708 768 771 788 809 821 842 862 863 866 896 984 1000 1000 1035 1040 1109 1127 1164 1214 1242 1322 1332 1353 1385 1398 1417 1443 2918 2977 2980 3010 3061 3107 3131 3137 3146 3154"}}, "notes": ["Ni(CH2CHCH2)(Cp)* is bound differently on the clean face (Ni to 1 Si; C to 1 Si), so the two faces' values are of unlike states.", "Ni(CH2CHCH2)(Cp)* is taken as it lands from the gas, with no full bond from its Ni to the slab. A form with one may be much lower, and may be the one in which it lands on another face.", "On the clean face, the reactants are still whole on both sides of the saddle, so it only changes how they're bound.", "The two faces' tops are bound in unlike ways, so their difference includes a change of path."], "notes_on_the_results": {"doubts": ["Ni(CH2CHCH2)(Cp)* moves an atom of the slab or the layer by 1.41 Å, so it doesn't simply lie on the face as that was cut.", "(Cp)* moves an atom of the slab or the layer by 1.37 Å, so it doesn't simply lie on the face as that was cut.", "The top moves an atom of the slab or the layer by 1.42 Å, so it doesn't simply lie on the face as that was cut."]}, "run_times": ["a search for a fragment's layers with the learned potential PET-MAD (129 atoms): 3,088 s on 16 vCPUs (AMD EPYC).", "anneals by molecular dynamics, and relaxations with a learned potential, and not DFT (126 atoms): 99 s on one shared H100.", "relaxations with a learned potential, and not DFT (126 atoms): 1 s on one shared H100.", "rev-vdW-DF2 relaxation of a slab in our DFT code, 2 runs (126 atoms): 75 to 89 s each on 16 vCPUs (AMD EPYC).", "rev-vdW-DF2 single point on a slab in our DFT code, with a search for lower electronic states, 3 runs (126 atoms): 61 to 525 s each on 16 vCPUs (AMD EPYC, Intel Xeon).", "a search for a fragment's poses with the learned potential PET-MAD (145 atoms): 1,147 s on 16 vCPUs (AMD EPYC).", "a search for a step's saddles with the learned potential PET-MAD, 2 runs (145 atoms): 6,985 to 9,078 s each on 16 vCPUs (AMD EPYC, Intel Xeon).", "rev-vdW-DF2 search for a saddle and its ends in our DFT code, with the learned potential PET-MAD choosing the steps, 2 runs (145 atoms): 7,449 to 9,226 s each on 16 vCPUs (Intel Xeon).", "r²SCAN+rVV10 single point on a slab in our DFT code, with a search for lower electronic states (126 atoms): 257 s on 16 vCPUs (AMD EPYC).", "optB88-vdW single point on a slab in our DFT code, with a search for lower electronic states (126 atoms): 178 s on 16 vCPUs (Intel Xeon).", "RPBE single point on a slab in our DFT code, with a search for lower electronic states (126 atoms): 45 s on 16 vCPUs (AMD EPYC).", "rev-vdW-DF2 relaxation of a held top in our DFT code, with the learned potential PET-MAD choosing the steps (145 atoms): 186 s on 16 vCPUs (Intel Xeon).", "rev-vdW-DF2 single point on a slab in our DFT code, with a search for lower electronic states (145 atoms): 278 s on 32 vCPUs (AMD EPYC).", "r²SCAN+rVV10 single point on a slab in our DFT code, with a search for lower electronic states (145 atoms): 244 s on 32 vCPUs (AMD EPYC).", "optB88-vdW single point on a slab in our DFT code, with a search for lower electronic states (145 atoms): 395 s on 32 vCPUs (AMD EPYC).", "RPBE single point on a slab in our DFT code, with a search for lower electronic states (145 atoms): 159 s on 32 vCPUs (AMD EPYC).", "rev-vdW-DF2 force constants of an adsorbate by finite differences in our DFT code, 4 runs (145 atoms): 848 to 1,248 s each on 16 vCPUs (AMD EPYC)."]}